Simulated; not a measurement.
{"formula": "Zr3Zn2O", "space_group": "P4_132", "property": "Bader charges", "method": {"name": "r²SCAN, with Bader's analysis of the density", "program": "our DFT code", "known_error": "In our tests on over 100 crystals, our DFT code's and VASP's mean charges of an element differed by 0.01 e in the median, and by about 0.3 e at most, in perchlorates, where our DFT code's match a calculation with all the electrons."}, "notes": ["A Bader charge is not an oxidation state: in a salt it's usually smaller, and in an alloy it also counts how the atoms share the space.", "Our own script averages the atoms' charges, and gives any maximum of the density on a bond between two like atoms of a non-metal or metalloid to those atoms.", "Electrons between the atoms, as in an electride, count as an atom's unless the density has a maximum there."], "caution": "The crystal's structure or ground state is in some doubt; see the notes after the results.", "values": {"mean_charges_e": {"Zr": 1.07, "Zn": -0.85, "O": -1.5}, "mean_basin_volumes_Å3": {"Zr": 16.2, "Zn": 18.9, "O": 10.4}}, "structure": {"cell": {"a": 7.292}, "sites": [["Zr", "12d", 0.125, 0.2076, 0.4576], ["Zn", "8c", 0.0717, 0.0717, 0.0717], ["O", "4a", 0.375, 0.375, 0.375]], "relaxed_in": "r²SCAN", "starting_structure": "a calculated one from the Alexandria database"}, "ground_state": {"method": "r²SCAN", "program": "our DFT code", "energy_above_hull_meV_per_atom": 57, "magnetic_order": "ferromagnetic", "kind_of_order_is_decided_in_this_method": false}, "notes_on_the_results": {"notes": ["The remaining notes are on the crystal's structure and ground state.", "The magnetic order is undecided, since the lowest states are too close to rank with confidence. DFT often gives a metal weak moments that the real one lacks, so this one's may not be real."]}, "run_times": {"this_property": ["Our DFT code, r²SCAN single point with Bader charges (24 atoms, 256 k-points, spin-polarised): 66 s on 16 vCPUs (AMD EPYC)."]}}